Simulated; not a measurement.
{"formula": "CrFe5", "space_group": "Cmmm", "property": "magnetic ground state among collinear orders", "method": {"name": "r²SCAN", "program": "dft", "known_error": "On metals of V to Ni other than oxides and halides in our tests, it told rightly whether a magnet has a net moment or is an antiferromagnet in 82 of 96, made strong magnets' net moments 14% too large on average, and gave moments to 13 of 22 that have no magnetic order. Its competing phases and elements may have used any of our builds. Put on one zero, their energies agreed within 0.13 meV per atom in nine of ten, but about one magnetic run in fifty ended in another state."}, "notes": ["The moments are spins alone, and a site's is that within a sphere whose radius is about 0.4 of its atom's shortest bond.", "A label such as Fe1 counts that element's sites, in the structure's order.", "Moments that are too large can reverse the polarisation's sign, as they do in iron.", "r²SCAN puts the magnetic metals Cr, Fe and Co too low in energy beside many of their compounds, so one that has been made can seem unstable, most of all where that element is among its competing phases.", "In our tests r²SCAN made most magnetic metals' net moments too large, a few by over half. A weak moment can be several times too large, and even a large one may not be real."], "caution": "Some of these results are doubtful; see the notes after them.", "values": {"magnetic_order": "ferrimagnetic", "kind_of_order_is_decided_in_this_method": true, "net_moment_μB_per_formula_unit": 10.33, "magnetisation_T": 1.7, "site_moments_μB": {"Cr": -2.26, "Fe1": 2.65, "Fe2": 2.7, "Fe3": 2.66}, "spin_polarisation_at_fermi_level_percent": -5, "list_of_orders": [{"order": "the ground state's order (spins opposed in none of the Fe2–Fe2 pairs at 2.46 Å, none of the Fe3–Fe3 pairs at 2.48 Å, all of the Cr–Fe1 pairs at 2.48 Å and none of the Fe1–Fe3 pairs at 2.48 Å)", "energy_meV_per_magnetic_atom": 0}, {"order": "spins opposed in none of the Fe2–Fe2 pairs at 2.46 Å, none of the Fe3–Fe3 pairs at 2.48 Å, half of the Cr–Fe1 pairs at 2.48 Å and none of the Fe1–Fe3 pairs at 2.48 Å", "energy_meV_per_magnetic_atom": 142}, {"order": "spins opposed in all of the Fe2–Fe2 pairs at 2.46 Å, all of the Fe3–Fe3 pairs at 2.48 Å, all of the Cr–Fe1 pairs at 2.48 Å and none of the Fe1–Fe3 pairs at 2.48 Å", "energy_meV_per_magnetic_atom": 149}]}, "structure": {"cell": {"a": 2.905, "b": 12.08, "c": 4.025}, "sites": [["Cr", "2a", 0, 0, 0], ["Fe", "2c", 0.5, 0, 0.5], ["Fe", "4i", 0, 0.3323, 0], ["Fe", "4j", 0, 0.1668, 0.5]], "relaxed_in": "r²SCAN", "starting_structure": "a calculated one from the Alexandria database"}, "ground_state": {"method": "r²SCAN", "program": "dft", "energy_above_hull_meV_per_atom": 68}, "notes_on_the_results": {"notes": ["By their coarse meshes of k-points, the list's energies can be several meV off.", "The polarisation is averaged over about 0.1 eV, and is negative since it favours the minority spin.", "The crystal's relaxation moved far from the starting structure.", "Spins are parallel out to 2.46 Å, and opposed in all of the Cr–Fe1 pairs at 2.48 Å and in none of the Fe2–Fe3 pairs at 2.48 Å.", "This is the lowest state found from 46 collinear starts. The list's distances and energies, per Cr or Fe atom, are from rougher runs with fewer k-points, on the structure relaxed from parallel spins. Some spins of a parallel start turned over by themselves, so there is no relaxed parallel state to compare with. The list leaves out further states, from +154 up."]}}